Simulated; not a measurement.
{"formula": "SrAuTeO6", "space_group": "C2", "property": "a calculation that gave no result", "of": {"calculation": "magnetocrystalline anisotropy", "settings": {"functional": "r2SCAN", "self-consistent": false}}, "method": {"name": "magnetocrystalline anisotropy, for the crystal as relaxed in r²SCAN", "program": "dft"}, "notes": ["The remaining notes are on the crystal's structure and ground state.", "r²SCAN can choose the wrong magnetic order, or give one to a crystal that really has none."], "caution": "The crystal's structure or ground state is in some doubt; see the notes after the results.", "structure": {"cell": {"a": 5.429, "b": 9.096, "c": 5.359, "beta": 91.46}, "sites": [["Sr", "2a", 0, 0, 0], ["Au", "2b", 0, 0.6715, 0.5], ["Te", "2b", 0, 0.3366, 0.5], ["O", "4c", 0.129, 0.5008, 0.7012], ["O", "4c", 0.1546, 0.2026, 0.725], ["O", "4c", 0.1963, 0.8279, 0.6903]], "relaxed_in": "r²SCAN", "starting_structure": "a calculated one from the Alexandria database"}, "ground_state": {"method": "r²SCAN", "program": "dft", "energy_above_hull_meV_per_atom": 78, "magnetic_order": "antiferromagnetic"}, "notes_on_the_results": {"notes": ["The anisotropy is not settled, since second variation couldn't be solved, and self-consistent runs alone aren't made for an order of so low a symmetry. The finest k-mesh has 60 points, with a smearing of 0.05 eV.", "The remaining notes are on the crystal's structure and ground state.", "Without a U, the gap in r²SCAN of a compound with moments on an open d shell can be several times too narrow."]}, "run_times": {"this_calculation": ["r²SCAN single point with force-theorem magnetic anisotropy, stopped by an error (18 atoms, 60 k-points, spin-polarised): 75 s on 16 vCPUs (AMD EPYC).", "r²SCAN single point (18 atoms, 60 k-points, spin-polarised): 29 s on 16 vCPUs (AMD EPYC).", "pymatgen, Ewald sums of magnetic dipoles: 1 s on 4 vCPUs (AMD EPYC).", "Together these used 28 vCPU-minutes."]}}